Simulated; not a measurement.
{"step": "AlH2(Cp)* → AlH(Cp)* + H*", "abbreviations": {"Cp": "cyclopentadienyl, C5H5"}, "face": "RuAl(100)", "about": "Part of a network of reactions for the thermal atomic layer deposition of RuAl on itself. The slab was cut from the crystal at rev-vdW-DF2's lattice (a = 2.993 Å), and is 8.8 Å thick, with its lowest 57% of atoms held and Al outermost. In rev-vdW-DF2 it had the lowest surface energy of 8 endings of 5 low-index faces that aren't polar, each in its smallest cell, at chemical potentials midway between those of the film's equilibria with its two neighbouring solids. In rev-vdW-DF2's tests of this slab with Cl, CO and an adatom, a finer k-mesh than the energies' moved an energy of adsorption by up to 0.02 eV (0.9%), a wider cell (where the site was the same) by 0.02 eV (0.9%), and more held layers by 0.02 eV (1.2%), where the percentages are of those energies' mean size.", "method": "Plane-wave PAW DFT in our DFT code. rev-vdW-DF2 made the structures and vibrations, from starts that learned potentials proposed, and r²SCAN+rVV10, optB88-vdW and RPBE are single points on those structures. optB88-vdW is close kin to rev-vdW-DF2, so their agreement shows little, and RPBE has no dispersion, so it binds large fragments too weakly. A star marks what is adsorbed. Each fragment is alone in its cell on a clean face, where a film that grows is crowded and rough. Energies are electronic, with no zero-point energy unless they say so. The slab is Al48Ru36, with its lowest 48 atoms held, in a cell of 1.07 nm² by 27.5 Å, with a dipole correction. Its k-mesh is 2×2 shifted for structures and 3×3 for energies, which are extrapolated from a Gaussian smearing of 0.2 eV. Each energy had a search for lower electronic states. rev-vdW-DF2's also tested for a magnet, and the other methods have spin only where it found one. Wavenumbers are with the slab held still, so by the reduced mass the stretch of a bond to one of its atoms is too low, by up to about half where that atom is much the lighter. Reactants and products are each at their lowest found, and apart, from runs that aren't among those timed here. Free molecules and solids were relaxed in rev-vdW-DF2 too, in cells and meshes of their own, and each method has one cutoff for them and the slab. Atoms count as bonded within 1.22 times the sum of their covalent radii plus 0.1 Å, and hollows of different stacking aren't told apart.", "search": "The learned potential PET-MAD began 18 scans and 40 guesses with the bonds half made, and refined the lowest, which it also tried at 24 other places. Another learned potential climbed from 32 copies of the lowest tops. DFT tried 4 of the lowest paths, and a lower one may exist. Moves between sites and conformers are taken to be faster than the step. One calculator jumped between all these structures, which is the likely cause of any warning on its trajectory's energy.", "known_errors": ["Against 15 barriers of small molecules on Ru, Rh, Ir and NiAl, derived from measurements (three are those of functionals that match molecular beams, one of them RPBE), the mean absolute error was 0.41 eV (46% of the mean size) in rev-vdW-DF2, 0.50 (55%) in r²SCAN+rVV10, 0.35 (39%) in optB88-vdW and 0.16 (18%) in RPBE. On average rev-vdW-DF2 put the 7 from the gas 0.56 eV (77%) too low, the 5 splittings on the surface 0.29 eV (31%) too low and the 3 recombinations 0.28 eV (22%) too high. In rev-vdW-DF2, 29 differences between them of over 0.2 eV (0.87 on average) were 58% off, and 86% had the right sign. So rev-vdW-DF2 missed our pass mark (0.2 eV and 25%, with differences under 50% off and 85% right in sign). RPBE met it. Trends between faces are barely tested. No measured case had a halogen, a precursor or a large ligand, or was on Mo or a silicide.", "In all 26 whole reactions that were checked against tabulated enthalpies (of metal halides, carbonyls and RuO₄), all four methods put the way from the gaseous precursor to the film too far uphill, by a mean 1.6 to 1.9 eV a molecule (47% to 57% of the mean size). Their spread doesn't show this error, and how it's shared among the steps is unknown.", "A random 162 steps were searched again on PET-MAD alone, about three times as hard and from another seed. In rev-vdW-DF2 its top was over 0.1 eV lower (about 14% of a typical barrier) in 24, and that much higher in 11. Only 10 of the lower ones were converged saddles that lead to the products, and those were at most 0.5 eV lower.", "As a test of the program alone, VASP made r²SCAN+rVV10 single points on the same structures for 1099 steps of smaller fragments without spin. Its barriers differed from our DFT code's by a mean 0.004 eV (0.6% of their mean size), and by at most 0.03."], "outcome": "The top is a saddle that was converged on DFT's forces, with a negative curvature along its mode. DFT relaxations from its two sides gave the structures before and after it. Those could stop at 0.05 eV/Å, so either may be a shelf and no true minimum.", "top_above_the_reactants_eV": {"rev-vdW-DF2": 0.99, "r²SCAN+rVV10": 1.13, "optB88-vdW": 0.99, "RPBE": 0.92, "range": "0.21 eV, 21% of their mean size (0.14 eV without RPBE)"}, "top_above_the_free_molecule_eV": {"rev-vdW-DF2": -1.49, "r²SCAN+rVV10": -1.57, "optB88-vdW": -1.51, "RPBE": -0.68, "range": "0.89 eV, 68% of their mean size (0.08 eV without RPBE)", "signs": "agree"}, "reaction_energy_eV": {"rev-vdW-DF2": 0.77, "r²SCAN+rVV10": 0.93, "optB88-vdW": 0.75, "RPBE": 0.66, "range": "0.27 eV, 35% of their mean size (0.18 eV without RPBE)", "signs": "agree"}, "rates": {"about": "By transition-state theory, at kT/h over the highest in free energy of the top and the two sides, with no tunnelling, diffusion or count of equivalent paths. Where two fragments meet, a constant is per site, and is to be multiplied by both coverages. The adsorbate's atoms vibrate harmonically on a rigid slab, with imaginary modes and those under 50 cm⁻¹ raised to that, which understates the entropy of what is loosely bound.", "°C": [200, 300, 400], "forward": {"rev-vdW-DF2_zero_point_change_to_the_top_eV": -0.08, "rev-vdW-DF2_prefactor_over_the_top_at_300_°C_per_s": "7.3e+12", "log10_rate_constant_per_s": {"rev-vdW-DF2": [3.0, 4.8, 6.1], "r²SCAN+rVV10": [1.6, 3.6, 5.1], "optB88-vdW": [3.1, 4.9, 6.1], "RPBE": [3.9, 5.5, 6.6], "range": [2.3, 1.9, 1.5], "range_without_RPBE": [1.5, 1.3, 1.0]}}, "backward": {"rev-vdW-DF2_zero_point_change_to_the_top_eV": -0.05, "rev-vdW-DF2_prefactor_over_the_top_at_300_°C_per_s": "3.0e+12", "log10_rate_constant_per_s": {"rev-vdW-DF2": [10.6, 11.0, 11.2], "r²SCAN+rVV10": [10.8, 11.1, 11.3], "optB88-vdW": [10.4, 10.8, 11.1], "RPBE": [10.2, 10.6, 10.9], "range": [0.6, 0.5, 0.4], "range_without_RPBE": [0.4, 0.3, 0.2]}}, "from_the_gas": {"about": "Of an ideal gas that is trapped at every collision, and then either leaves or takes this step, on 15 sites a nm².", "collisions_per_site_and_s_at_10_Pa": [8300.0, 7600.0, 7000.0], "log10_chance_per_collision": {"rev-vdW-DF2": [0.0, 0.0, 0.0], "r²SCAN+rVV10": [0.0, 0.0, 0.0], "optB88-vdW": [0.0, 0.0, 0.0], "RPBE": [0.0, -0.1, -0.4], "range": [0.0, 0.1, 0.4], "range_without_RPBE": [0.0, 0.0, 0.0]}}}, "in_rev-vdW-DF2": {"apart": {"AlH2(Cp)*": "Al to 4 Al and 1 Ru; H to 1 Al (×2)", "AlH(Cp)*": "Al to 4 Al and 1 Ru; H to 1 Al", "H*": "H to 1 Al"}, "along_the_path": {"before": {"eV_against_the_top_on_the_structures_mesh": -0.99, "parting_Al1–H12_Å": 1.75, "bonded": "Al to 4 Al and 1 Ru; H to 1 Al (×2)"}, "top": {"eV_against_the_top_on_the_structures_mesh": 0.0, "parting_Al1–H12_Å": 3.39, "bonded": "Al to 4 Al and 1 Ru; H to 2 Al; H to 1 Al"}, "after": {"eV_against_the_top_on_the_structures_mesh": -0.34, "parting_Al1–H12_Å": 4.86, "bonded": "Al to 4 Al and 1 Ru; H to 1 Al (×2)"}}, "at_the_top": {"bonds_to_the_slab_Å": {"Al1–Ru(s)": [2.42], "Al1–Al(s)": [2.56, 2.79, 2.85, 3.0], "H12–Al(s)": [1.8, 2.01], "H13–Al(s)": [1.79]}, "own_bonds_Å": {"C2–C4": 1.41, "C4–C6": 1.42, "Al1–C8": 2.25, "C6–C8": 1.41, "Al1–C10": 2.12, "C2–C10": 1.43, "C8–C10": 1.46, "Al1–H13": 1.77}, "bader_charge_e": -0.6, "bader_charges_e": {"Al1": 1.82, "C2": -0.09, "C4": -0.14, "C6": -0.07, "C8": -0.28, "C10": -0.4}, "work_function_eV": {"clean": 3.36, "with_it": 3.42}, "d_band_centre_of_the_bonded_atoms_when_clean_eV": -1.24, "largest_move_of_a_slab_atom_Å": 0.54, "wavenumbers_cm-1": "20 54 58 119 140 160 189 202 252 456 574 602 615 658 735 747 775 823 826 845 872 978 1000 1048 1050 1105 1167 1175 1238 1284 1326 1351 1413 1431 3105 3110 3120 3131 3138", "structure_Å": "Al1 0.00 0.00 1.68; C2 -1.05 1.88 3.25; H3 -2.11 2.11 3.16; C4 0.03 2.74 2.97; H5 -0.05 3.78 2.68; C6 1.24 2.03 3.19; H7 2.24 2.42 3.04; C8 0.92 0.72 3.60; H9 1.62 -0.05 3.93; C10 -0.53 0.61 3.63; H11 -1.09 -0.21 4.07; H12 -3.33 0.62 1.52; H13 0.37 -1.71 1.94; Ru(s) -0.05 0.28 -0.72; Al(s) 2.22 0.72 0.04; Al(s) -2.36 -0.10 0.19; Al(s) 0.47 -2.02 0.19; Al(s) -0.45 2.51 0.09; Al(s) -4.45 1.46 0.08"}}, "notes": ["No barrier was sought between the gas and its adsorbed state."], "doubts": ["Some of these results are doubtful; see the notes after them."], "notes_on_the_results": {"doubts": ["On a rigid slab the saddle has no imaginary mode, so its lowest one is left out of the rates."]}, "run_times": ["a search for a fragment's poses with the learned potential PET-MAD (97 atoms): 813 s on 16 vCPUs (AMD EPYC).", "a search for a step's saddles with the learned potential PET-MAD (97 atoms): 1,721 s on 16 vCPUs (AMD EPYC).", "rev-vdW-DF2 search for a saddle and its ends in our DFT code, with the learned potential PET-MAD choosing the steps, 2 runs (97 atoms): 569 to 1,040 s each on 16 vCPUs (AMD EPYC).", "rev-vdW-DF2 relaxation of a slab in our DFT code (84 atoms): 28 s on 16 vCPUs (AMD EPYC).", "rev-vdW-DF2 single point on a slab in our DFT code, with a search for lower electronic states, 3 runs (84 to 97 atoms): 16 to 399 s each on 16 vCPUs (AMD EPYC).", "r²SCAN+rVV10 single point on a slab in our DFT code, with a search for lower electronic states, 2 runs (84 to 97 atoms): 105 to 186 s each on 16 vCPUs (AMD EPYC).", "optB88-vdW single point on a slab in our DFT code, with a search for lower electronic states, 2 runs (84 to 97 atoms): 30 to 69 s each on 16 vCPUs (AMD EPYC).", "RPBE single point on a slab in our DFT code, with a search for lower electronic states, 2 runs (84 to 97 atoms): 25 to 30 s each on 16 vCPUs (AMD EPYC).", "searches for saddles and their ends with a learned potential, and not DFT (97 atoms): 21 s on one shared H100.", "rev-vdW-DF2 force constants of an adsorbate by finite differences in our DFT code, 3 runs (97 atoms): 442 to 518 s each on 16 vCPUs (AMD EPYC)."]}